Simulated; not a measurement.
{"material": "amorphous Al₀.₅Sc₀.₅O₁.₀₉N₀.₂₇ on GaN", "family": "amorphous insulators on GaN and silicon carbide", "design": {"channel": "GaN", "host": "Al", "guest": "Sc", "share": 0.5, "nitrogen": 0.2}, "what": "one cell of amorphous Al₀.₅Sc₀.₅O₁.₀₉N₀.₂₇", "formula": "Al25Sc25N14O54", "method": "Quenched from the melt with the learned potential PET-MAD, which also gave the vibrations, and relaxed with its cell in r²SCAN (our DFT code). The gap with vibrations is from one snapshot, so its difference from the gap at rest is noisy. A gap is at Γ. It passes over one filled level for every 20 anions, and up to as many empty ones that are spread over fewer than ten atoms. The optical permittivity is from r²SCAN in VASP.", "check_against_measurements": {"summary": "Barriers for holes were compared with 18 photoemission values from three groups, mostly of simple oxides on GaN. A change of insulator within one group's values was 0.63 eV off, against 1.03 eV for predicting no change, but among the metal oxides alone it was hardly better than predicting no change. Barriers for electrons failed the same check (1.6 eV off, no better than no change), and oxynitrides, the interface's own dipole and the other properties are unchecked.", "properties": {"barrier for holes": {"bar": "missed, with an error in a change of 0.63 eV, where 0.5 was allowed and predicting no change gives 1.03", "least_change_taken_as_resolved": "0.65 eV"}}, "failed": {"barrier for electrons": "an error in a change of 1.63 eV, against a bar of 0.50 and 1.60 for predicting no change"}}, "known_limit": "Against 12 measured cases on GaN and SiC, ten of this method's conduction edges were within about 0.8 eV, as often high as low. MgO's was about 3 eV too low, and that of an oxide of Al and Ti 1.5 eV too high. So a change in the barrier for electrons between insulators was no better than predicting none.", "caveats": ["By our own rule, a cell is partly crystallised if its cations' strongest Bragg peak is over half a perfect crystal's. Glassy ones have 0.15 to 0.4 of it, and some lie between.", "The hybrid's gaps of these glasses can miss those of real films by about 2 eV either way. Silica's is 9.9 eV against a measured 8.9 (Afanas'ev and Stesmans, 2000), and MgO's barriers on GaN are 2.3 eV for holes and 0.1 for electrons, against a measured 1.2 and 2.8 (Supardan and colleagues, 2019)."], "quench_ps": 13.8, "partly_crystallised": false, "gap_ev": {"r2scan": 3.432, "hse06": 4.376, "dielectric_dependent_pbe0": 5.301, "dielectric_dependent_pbe0_with_vibrations": 5.024}, "cations": {"Al": {"anions_around": 4.08, "median_bond_angstrom": 1.812}, "Sc": {"anions_around": 5.8, "median_bond_angstrom": 2.132}}, "largest_force_left_ev_angstrom": 0.05, "structure_from_learned_potential": {"lattice_angstrom": [[11.38, 0.0, 0.0], [0.0, 11.38, 0.0], [0.0, 0.0, 11.38]], "sites_fractional": [["N", 0.8266, 0.0597, 0.0871], ["O", 0.8815, 0.2434, 0.6072], ["N", 0.0243, 0.6453, 0.41], ["O", 0.1894, 0.8803, 0.7862], ["O", 0.5968, 0.5947, 0.6264], ["O", 0.7528, 0.436, 0.4292], ["O", 0.1375, 0.6314, 0.7878], ["Sc", 0.5017, 0.4791, 0.3013], ["Sc", 0.1172, 0.6271, 0.5901], ["Sc", 0.6422, 0.4317, 0.5633], ["O", 0.5206, 0.65, 0.3812], ["N", 0.6737, 0.9447, 0.9426], ["O", 0.4582, 0.1442, 0.7872], ["N", 0.4275, 0.0395, 0.0402], ["Al", 0.8229, 0.9099, 0.0295], ["O", 0.1977, 0.3091, 0.0899], ["Sc", 0.5044, 0.731, 0.681], ["Al", 0.3254, 0.4971, 0.7418], ["Sc", 0.5143, 0.2219, 0.4371], ["Sc", 0.344, 0.4468, 0.0097], ["O", 0.8245, 0.0186, 0.5327], ["Sc", 0.7655, 0.6441, 0.6941], ["Sc", 0.5116, 0.1652, 0.1482], ["Al", 0.512, 0.2758, 0.7264], ["Sc", 0.7661, 0.9886, 0.2712], ["Sc", 0.2634, 0.7535, 0.8844], ["Al", 0.0795, 0.4068, 0.1212], ["O", 0.9993, 0.3883, 0.4473], ["O", 0.5094, 0.5193, 0.9836], ["Al", 0.7191, 0.9006, 0.5363], ["Al", 0.5031, 0.9145, 0.9632], ["Al", 0.102, 0.4886, 0.8448], ["O", 0.129, 0.4713, 0.2483], ["O", 0.3094, 0.4699, 0.3871], ["Sc", 0.962, 0.1367, 0.1594], ["Sc", 0.897, 0.7268, 0.2497], ["Al", 0.2593, 0.5518, 0.2709], ["O", 0.2439, 0.7144, 0.4988], ["N", 0.6405, 0.8856, 0.3917], ["O", 0.4415, 0.8817, 0.8168], ["Sc", 0.9977, 0.8665, 0.7769], ["N", 0.1255, 0.0563, 0.1076], ["Al", 0.6586, 0.7242, 0.4069], ["N", 0.7601, 0.7427, 0.5405], ["N", 0.2794, 0.7046, 0.2613], ["Al", 0.9238, 0.3484, 0.9892], ["O", 0.1822, 0.9316, 0.4362], ["O", 0.3601, 0.4697, 0.1831], ["O", 0.6217, 0.718, 0.8255], ["Sc", 0.2598, 0.0929, 0.4512], ["Al", 0.0889, 0.8968, 0.0709], ["Al", 0.2968, 0.0002, 0.1431], ["Al", 0.3474, 0.4072, 0.5238], ["O", 0.0129, 0.2266, 0.9421], ["N", 0.0404, 0.8129, 0.6005], ["O", 0.4674, 0.7666, 0.0224], ["O", 0.5015, 0.4079, 0.4642], ["Sc", 0.3882, 0.7641, 0.3936], ["O", 0.3078, 0.125, 0.2576], ["O", 0.7955, 0.8406, 0.1643], ["Al", 0.7304, 0.1071, 0.9634], ["Sc", 0.2255, 0.8608, 0.5974], ["O", 0.0469, 0.8031, 0.1894], ["O", 0.2449, 0.4988, 0.6098], ["O", 0.4142, 0.3857, 0.6764], ["O", 0.7685, 0.4464, 0.7025], ["Al", 0.1488, 0.179, 0.0054], ["Al", 0.1863, 0.0388, 0.7665], ["O", 0.4516, 0.0574, 0.4757], ["O", 0.402, 0.9101, 0.275], ["O", 0.9319, 0.5989, 0.622], ["O", 0.9253, 0.8531, 0.3889], ["O", 0.032, 0.467, 0.9855], ["Sc", 0.4615, 0.998, 0.6662], ["O", 0.6469, 0.4498, 0.1954], ["Al", 0.5091, 0.6556, 0.9189], ["O", 0.9549, 0.3159, 0.1401], ["Sc", 0.9998, 0.9745, 0.5143], ["O", 0.6002, 0.0945, 0.2886], ["O", 0.2387, 0.1365, 0.883], ["Sc", 0.1278, 0.7831, 0.3481], ["O", 0.9057, 0.5243, 0.2324], ["O", 0.0841, 0.1344, 0.4705], ["O", 0.7425, 0.6521, 0.3045], ["Sc", 0.9654, 0.1986, 0.768], ["O", 0.5896, 0.3495, 0.8373], ["Sc", 0.9418, 0.2211, 0.443], ["O", 0.2481, 0.4317, 0.858], ["N", 0.2452, 0.8601, 0.0444], ["Al", 0.008, 0.5034, 0.3465], ["O", 0.2818, 0.6215, 0.0134], ["Al", 0.7391, 0.3384, 0.8125], ["O", 0.3974, 0.6331, 0.7947], ["O", 0.7863, 0.3984, 0.9503], ["N", 0.6392, 0.9472, 0.6711], ["N", 0.7865, 0.1812, 0.8223], ["O", 0.8299, 0.7986, 0.7762], ["O", 0.2761, 0.0383, 0.6374], ["O", 0.4143, 0.8378, 0.5744], ["Al", 0.922, 0.7329, 0.5097], ["Al", 0.7623, 0.5005, 0.2863], ["Sc", 0.6155, 0.3831, 0.0222], ["Al", 0.3929, 0.1524, 0.9272], ["O", 0.6416, 0.2083, 0.0425], ["Al", 0.5171, 0.979, 0.3544], ["O", 0.3249, 0.2606, 0.4622], ["N", 0.0299, 0.0409, 0.726], ["Sc", 0.3003, 0.3026, 0.2705], ["O", 0.9678, 0.8773, 0.9678], ["O", 0.4744, 0.295, 0.2703], ["Sc", 0.9214, 0.4232, 0.6115], ["Sc", 0.7359, 0.1229, 0.6513], ["Al", 0.3238, 0.7386, 0.1107], ["O", 0.8874, 0.1134, 0.3155], ["N", 0.6075, 0.2407, 0.5993], ["Al", 0.6929, 0.8673, 0.8037], ["O", 0.0162, 0.3899, 0.7564], ["O", 0.4255, 0.2825, 0.0123]]}, "structure_after_r2scan": {"lattice_angstrom": [[11.585, -0.146, 0.061], [-0.146, 11.373, -0.115], [0.061, -0.115, 11.269]], "sites_fractional": [["N", 0.8253, 0.068, 0.0814], ["O", 0.8797, 0.2439, 0.6064], ["N", 0.0262, 0.6382, 0.416], ["O", 0.1884, 0.8832, 0.7911], ["O", 0.5974, 0.5985, 0.6313], ["O", 0.7508, 0.4496, 0.4332], ["O", 0.1408, 0.6302, 0.791], ["Sc", 0.4989, 0.4806, 0.3017], ["Sc", 0.1166, 0.6219, 0.5916], ["Sc", 0.6395, 0.4381, 0.5651], ["O", 0.5249, 0.649, 0.3857], ["N", 0.669, 0.949, 0.9466], ["O", 0.459, 0.1453, 0.7838], ["N", 0.4197, 0.0408, 0.0313], ["Al", 0.8211, 0.9148, 0.0274], ["O", 0.1977, 0.3076, 0.0863], ["Sc", 0.504, 0.7346, 0.6835], ["Al", 0.3266, 0.4953, 0.7414], ["Sc", 0.5149, 0.222, 0.4359], ["Sc", 0.3454, 0.449, 0.0073], ["O", 0.8368, 0.0185, 0.5412], ["Sc", 0.7638, 0.6493, 0.6957], ["Sc", 0.5062, 0.1577, 0.1499], ["Al", 0.5136, 0.2774, 0.7248], ["Sc", 0.7593, 0.9962, 0.2666], ["Sc", 0.2594, 0.7502, 0.8839], ["Al", 0.0845, 0.4044, 0.1181], ["O", 0.9905, 0.3838, 0.4422], ["O", 0.5092, 0.5222, 0.984], ["Al", 0.7311, 0.9002, 0.5398], ["Al", 0.5004, 0.9169, 0.9599], ["Al", 0.1035, 0.486, 0.8433], ["O", 0.1262, 0.4716, 0.2485], ["O", 0.3116, 0.4631, 0.3859], ["Sc", 0.9615, 0.1377, 0.1558], ["Sc", 0.8962, 0.7319, 0.2505], ["Al", 0.2591, 0.5459, 0.2726], ["O", 0.2404, 0.7095, 0.5034], ["N", 0.6548, 0.8905, 0.3954], ["O", 0.4425, 0.8813, 0.8127], ["Sc", 0.9972, 0.8702, 0.7792], ["N", 0.1199, 0.0581, 0.0948], ["Al", 0.6621, 0.7269, 0.4065], ["N", 0.7653, 0.7419, 0.5395], ["N", 0.2786, 0.6993, 0.263], ["Al", 0.9216, 0.3508, 0.9931], ["O", 0.1836, 0.9255, 0.4391], ["O", 0.3583, 0.4662, 0.1819], ["O", 0.6185, 0.724, 0.829], ["Sc", 0.2632, 0.0853, 0.4496], ["Al", 0.0842, 0.8934, 0.0705], ["Al", 0.2798, 0.01, 0.1187], ["Al", 0.3484, 0.4029, 0.5236], ["O", 0.0104, 0.2314, 0.9381], ["N", 0.0437, 0.8098, 0.6064], ["O", 0.4624, 0.7723, 0.023], ["O", 0.5006, 0.4082, 0.4645], ["Sc", 0.3896, 0.7562, 0.3984], ["O", 0.3081, 0.1159, 0.2476], ["O", 0.8011, 0.8496, 0.1657], ["Al", 0.7262, 0.111, 0.9632], ["Sc", 0.2264, 0.8573, 0.6006], ["O", 0.0479, 0.8004, 0.1902], ["O", 0.2486, 0.4951, 0.6094], ["O", 0.415, 0.3835, 0.6776], ["O", 0.7663, 0.4481, 0.704], ["Al", 0.1437, 0.1831, 0.996], ["Al", 0.1875, 0.0407, 0.7646], ["O", 0.4558, 0.0578, 0.4798], ["O", 0.419, 0.8921, 0.2956], ["O", 0.9292, 0.6018, 0.6283], ["O", 0.9377, 0.8454, 0.395], ["O", 0.0342, 0.4663, 0.9856], ["Sc", 0.4635, 0.9975, 0.6641], ["O", 0.643, 0.4505, 0.1981], ["Al", 0.506, 0.6586, 0.9211], ["O", 0.9585, 0.3165, 0.1422], ["Sc", 0.0078, 0.9688, 0.5167], ["O", 0.5972, 0.0921, 0.2887], ["O", 0.2402, 0.1417, 0.8794], ["Sc", 0.13, 0.7749, 0.3489], ["O", 0.9008, 0.527, 0.2328], ["O", 0.0913, 0.1307, 0.4661], ["O", 0.7403, 0.6578, 0.2969], ["Sc", 0.9639, 0.2007, 0.7634], ["O", 0.5921, 0.3492, 0.8378], ["Sc", 0.9486, 0.212, 0.4458], ["O", 0.2462, 0.4309, 0.8568], ["N", 0.2397, 0.859, 0.0471], ["Al", 0.0021, 0.5, 0.3426], ["O", 0.2847, 0.6223, 0.0131], ["Al", 0.7396, 0.3406, 0.8143], ["O", 0.3972, 0.6329, 0.7955], ["O", 0.7859, 0.3963, 0.956], ["N", 0.6408, 0.9479, 0.6701], ["N", 0.7845, 0.183, 0.8205], ["O", 0.8263, 0.8084, 0.7781], ["O", 0.2783, 0.036, 0.6364], ["O", 0.4135, 0.835, 0.5761], ["Al", 0.9257, 0.7279, 0.514], ["Al", 0.7588, 0.5058, 0.2865], ["Sc", 0.6097, 0.3825, 0.0235], ["Al", 0.392, 0.157, 0.9235], ["O", 0.635, 0.2073, 0.0441], ["Al", 0.5266, 0.9727, 0.3656], ["O", 0.3277, 0.2555, 0.4588], ["N", 0.034, 0.0439, 0.7258], ["Sc", 0.3032, 0.2969, 0.2682], ["O", 0.964, 0.876, 0.9699], ["O", 0.4724, 0.2925, 0.2676], ["Sc", 0.9139, 0.4259, 0.6074], ["Sc", 0.7341, 0.1259, 0.6491], ["Al", 0.3222, 0.7425, 0.1137], ["O", 0.8867, 0.1111, 0.3134], ["N", 0.609, 0.2434, 0.5964], ["Al", 0.6906, 0.8723, 0.8049], ["O", 0.0163, 0.393, 0.7486], ["O", 0.4259, 0.286, 0.0111]]}, "run_times": ["r²SCAN and HSE06 on the channel's crystal in our DFT code (4 atoms): 11 s on 16 vCPUs (Intel Xeon).", "melt, quench and vibrations of the glass with PET-MAD, 6 runs (118 atoms): 1,931 to 2,620 s each on 4 vCPUs (AMD EPYC).", "r²SCAN relaxation of the glass in our DFT code, 6 runs (118 atoms): 122 to 388 s each on 16 vCPUs (AMD EPYC).", "levels of the glass in our DFT code, once with HSE06 and twice with dielectric-dependent PBE0, 6 runs (118 atoms): 204 to 395 s each on 16 vCPUs (AMD EPYC, Intel Xeon).", "melt and quench of the insulator on the channel with PET-MAD, 10 runs (299 atoms): 754 to 1,615 s each on 16 vCPUs (AMD EPYC, Intel Xeon).", "r²SCAN relaxation of the stack in our DFT code, 10 runs (389 atoms): 342 to 970 s each on 16 vCPUs (Intel Xeon)."]}